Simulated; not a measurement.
{"material": "amorphous Sn₅₃In₂₈Hf₁₉ oxide", "family": "amorphous oxide semiconductors", "design": {"base": "Sn", "second": "Hf", "second_percent": 19, "third": "In", "third_percent": 28, "fourth": null, "fourth_percent": 0}, "nominal_atomic_percent": {"Hf": 6.64, "In": 9.79, "O": 65.03, "Sn": 18.53}, "method": "One cell of this glass, which learned potentials quenched from the melt and DFT then relaxed. One cell's values scatter about the glass's. Springs kept the hot anions from pairing. So fast a quench leaves more disorder than a real glass has, and the composition may really crystallise or unmix. VASP then calculated the cells in r²SCAN+rVV10 at one k-point, without spin. A cell counts as relaxed if no force is over 0.15 eV/Å. A learned potential proposes how the ions follow a strain or a field, and directions in which it slides are pinned. That can leave one cell's modulus a fifth too high. The moduli are Voigt's averages, an upper bound. Neighbours are counted within 1.32 times the cation's usual distance to its three nearest anions, and their means are over the cations. The mean bond length averages each kind of bond's median. The formation energy is from the elements' crystals and molecules, whose runs had their own cutoff and k-meshes, with no correction. The electrons' responses are plain r²SCAN's. The spectrum is of independent electrons on a finer mesh, with the empty bands raised by HSE06's shift. Tauc's line is fitted where α is 30,000 to 200,000 per cm, and no gap is given where it ends well below the cells' lowest transitions. The index is at 633 nm, from ε∞ in a finite field, with that spectrum's dispersion.", "check_against_measurements": {"summary": "Against measurements on dense films and bulk glasses of oxides and oxynitrides, this method's mean error, and its root-mean-square error in a change, were: density 1% low and 5% (45 cases); Young's modulus 18% low and 21% (29 cases); index 1% high and 3% (34 cases); dielectric constant κ 3% low and 37% (76 cases); Tauc gap 13% low and 23% (31 cases, and 1 with no value). Over amorphous materials of all sorts, they were 1% high and 2% for 50 bond lengths, and 1% high and 13% for 53 coordination numbers. No formation energy or thermal conductivity was compared.", "properties": {"density": {"bar": "met", "least_change_taken_as_resolved": "12%"}, "Young's modulus": {"bar": "missed, with an error in a change of 21% (23% among films), against a bar of 11% and 64% for predicting no change", "least_change_taken_as_resolved": "26%"}, "refractive index": {"bar": "missed, with an error in a change of 4.1% among films, against a bar of 3.5% and 19% for predicting no change", "least_change_taken_as_resolved": "7%"}, "dielectric constant κ": {"bar": "missed, with an error in a change of 37% (45% among films), against a bar of 15% and 90% for predicting no change", "least_change_taken_as_resolved": "57%"}, "mean bond length": {"bar": "missed, with an error in a change of 2.7% among films, against a bar of 2% and 22% for predicting no change", "least_change_taken_as_resolved": "4%"}, "mean coordination number": {"bar": "missed, with an error in a change of 13% (15% among films), against a bar of 10% and 69% for predicting no change", "least_change_taken_as_resolved": "17%"}}}, "atoms_in_the_cell": {"Hf": 6, "In": 10, "O": 65, "Sn": 19}, "density_g_per_cm3": 7.003, "youngs_modulus_gpa": 122.438, "mean_coordination": 5.829, "mean_bond_length_angstrom": 2.092, "formation_energy_ev_per_atom": -2.1, "bulk_modulus_gpa": 109.657, "shear_modulus_gpa": 46.593, "failures": [], "structure_from_the_learned_potential": {"cubic_cell_side_angstrom": 10.955, "positions_angstrom": {"Hf": [[5.784, 6.671, 10.714], [3.144, 10.799, 7.591], [3.107, 9.995, 3.764], [10.874, 10.935, 5.713], [0.354, 9.705, 9.443], [5.15, 5.075, 7.615]], "In": [[10.839, 7.65, 6.789], [1.38, 1.764, 10.828], [5.862, 9.695, 9.576], [3.195, 9.787, 0.308], [6.238, 0.415, 2.339], [3.015, 7.426, 8.841], [4.504, 1.731, 0.089], [9.619, 4.486, 1.546], [4.57, 2.388, 4.467], [7.515, 3.138, 9.962]], "O": [[6.861, 9.4, 2.908], [4.853, 0.494, 8.684], [4.44, 0.502, 3.481], [9.713, 9.637, 10.93], [4.2, 5.599, 9.552], [6.728, 1.725, 3.995], [5.462, 4.203, 3.663], [7.068, 8.193, 0.106], [2.594, 6.223, 1.047], [4.351, 8.187, 10.353], [5.402, 3.549, 6.181], [5.677, 3.371, 8.898], [8.181, 0.149, 1.557], [0.012, 3.847, 3.072], [0.234, 9.01, 5.211], [3.846, 1.418, 6.372], [7.468, 6.842, 3.8], [9.164, 2.876, 0.281], [2.677, 2.692, 3.245], [10.035, 1.196, 4.194], [0.075, 6.343, 4.98], [2.268, 10.484, 9.438], [1.452, 0.199, 4.173], [6.698, 5.768, 6.386], [1.469, 5.983, 9.421], [2.895, 5.627, 3.611], [10.715, 6.466, 2.047], [8.901, 7.732, 5.965], [1.345, 0.818, 7.097], [6.336, 2.311, 0.969], [6.855, 4.954, 0.02], [1.32, 8.476, 10.816], [6.451, 8.548, 6.104], [10.878, 0.712, 9.797], [10.209, 9.888, 7.693], [5.248, 6.273, 1.686], [0.727, 3.331, 9.087], [1.839, 8.403, 3.002], [7.528, 9.278, 8.412], [8.499, 4.022, 8.423], [5.338, 10.75, 0.342], [6.31, 6.609, 8.685], [3.074, 2.347, 9.688], [0.167, 4.621, 6.984], [0.098, 1.311, 1.501], [8.593, 10.434, 5.482], [10.128, 5.52, 10.718], [9.397, 8.754, 3.051], [9.628, 1.393, 6.762], [8.018, 0.93, 9.568], [3.058, 4.029, 7.684], [0.932, 2.863, 5.287], [3.951, 9.097, 2.044], [3.859, 6.552, 6.985], [9.57, 6.769, 8.264], [4.297, 9.053, 7.98], [4.285, 8.172, 4.223], [1.376, 8.448, 8.001], [4.164, 3.775, 0.989], [2.817, 0.75, 1.028], [3.188, 9.768, 5.812], [7.035, 1.151, 6.816], [8.67, 3.786, 5.16], [1.49, 3.877, 0.553], [7.857, 4.449, 2.618]], "Sn": [[9.412, 0.873, 0.217], [0.096, 7.762, 3.571], [5.399, 2.008, 7.494], [3.64, 7.18, 2.596], [1.448, 2.892, 7.217], [10.193, 4.851, 8.797], [8.293, 1.635, 5.173], [4.52, 8.216, 6.142], [10.61, 4.406, 5.035], [7.139, 5.062, 4.519], [7.686, 7.36, 7.477], [7.808, 8.692, 4.544], [8.466, 0.022, 7.786], [0.778, 6.628, 0.321], [6.038, 4.225, 1.717], [0.784, 1.886, 3.299], [2.636, 4.309, 9.736], [8.288, 9.096, 1.387], [2.617, 4.364, 2.147]]}}, "structure_relaxed_by_dft": {"cubic_cell_side_angstrom": 10.935, "positions_angstrom": {"Hf": [[5.768, 6.65, 10.675], [3.086, 10.659, 7.661], [3.117, 9.97, 3.785], [10.804, 10.838, 5.729], [0.281, 9.667, 9.386], [5.128, 5.056, 7.587]], "In": [[10.887, 7.433, 6.74], [1.377, 1.714, 10.798], [5.849, 9.663, 9.61], [3.159, 9.755, 0.37], [6.213, 0.415, 2.341], [3.002, 7.408, 8.833], [4.489, 1.755, 0.084], [9.64, 4.464, 1.56], [4.595, 2.452, 4.417], [7.531, 3.154, 9.928]], "O": [[6.841, 9.387, 2.916], [4.817, 0.428, 8.652], [4.437, 0.533, 3.549], [9.664, 9.603, 10.885], [4.197, 5.577, 9.554], [6.741, 1.765, 3.962], [5.481, 4.255, 3.668], [7.028, 8.202, 0.098], [2.528, 6.194, 1.053], [4.313, 8.157, 10.389], [5.371, 3.466, 6.16], [5.674, 3.343, 8.891], [8.148, 0.149, 1.545], [0.101, 3.841, 3.085], [0.272, 8.932, 5.224], [3.566, 1.548, 6.594], [7.473, 6.853, 3.736], [9.158, 2.868, 0.288], [2.659, 2.697, 3.297], [10.037, 1.218, 4.227], [0.121, 6.329, 4.748], [2.224, 10.463, 9.497], [1.452, 0.184, 4.216], [6.685, 5.725, 6.361], [1.462, 5.99, 9.38], [2.903, 5.607, 3.596], [10.609, 6.523, 1.97], [8.918, 7.622, 5.941], [1.275, 0.63, 7.125], [6.322, 2.308, 0.984], [6.851, 4.944, 0.013], [1.276, 8.46, 10.762], [6.477, 8.512, 6.09], [10.829, 0.713, 9.765], [10.112, 9.853, 7.668], [5.231, 6.245, 1.661], [0.782, 3.35, 8.827], [1.845, 8.455, 2.888], [7.476, 9.271, 8.399], [8.521, 3.99, 8.355], [5.312, 10.756, 0.357], [6.284, 6.591, 8.651], [3.05, 2.321, 9.604], [0.103, 5.19, 6.928], [0.095, 1.27, 1.508], [8.585, 10.396, 5.44], [10.145, 5.417, 10.668], [9.397, 8.814, 3.034], [9.558, 1.382, 6.766], [7.961, 0.944, 9.56], [3.14, 4.101, 7.661], [0.945, 2.914, 5.438], [4.019, 9.098, 2.079], [3.863, 6.538, 6.963], [9.528, 6.886, 8.405], [4.301, 8.98, 8.005], [4.201, 8.111, 4.249], [1.403, 8.491, 7.934], [4.137, 3.741, 1.033], [2.821, 0.774, 1.054], [3.319, 9.811, 5.812], [6.941, 1.087, 6.763], [8.713, 3.8, 5.154], [1.485, 3.818, 0.491], [7.871, 4.432, 2.609]], "Sn": [[9.38, 0.876, 0.219], [0.114, 7.815, 3.488], [5.351, 1.97, 7.51], [3.646, 7.159, 2.571], [1.809, 2.641, 7.193], [10.19, 4.881, 8.715], [8.278, 1.65, 5.171], [4.557, 8.193, 6.147], [10.655, 4.443, 5.084], [7.189, 5.084, 4.498], [7.717, 7.362, 7.498], [7.828, 8.665, 4.538], [8.402, 0.032, 7.784], [0.735, 6.625, 0.282], [6.036, 4.217, 1.717], [0.783, 1.852, 3.308], [2.603, 4.307, 9.675], [8.259, 9.08, 1.387], [2.554, 4.342, 2.144]]}}, "run_times": ["melt and quench on the learned potential PET-MAD-S 1.6 (with VASP's single points, to correct its pressure), 6 runs (100 to 103 atoms): 2,630 to 9,931 s each on 16 vCPUs (AMD EPYC, Intel Xeon).", "r²SCAN+rVV10 relaxation in VASP, 6 runs (100 to 103 atoms): 1,040 to 5,169 s each on 16 vCPUs (AMD EPYC, Intel Xeon).", "r²SCAN response to a field in VASP, 4 runs (100 to 103 atoms): 1,614 to 2,356 s each on 16 vCPUs (AMD EPYC, Intel Xeon).", "r²SCAN+rVV10 force constants in VASP, 4 runs (100 to 103 atoms): 869 to 1,215 s each on 16 vCPUs (AMD EPYC).", "r²SCAN+rVV10 elastic constants in VASP, 6 runs (100 to 103 atoms): 1,212 to 3,114 s each on 16 vCPUs (AMD EPYC).", "HSE06 levels in VASP, 4 runs (100 to 103 atoms): 270 to 408 s each on 16 vCPUs (AMD EPYC).", "r²SCAN optical spectrum in VASP, 4 runs (100 to 103 atoms): 1,431 to 2,079 s each on 16 vCPUs (AMD EPYC, Intel Xeon)."]}